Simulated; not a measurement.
{"formula": "Li4NiRhO6", "space_group": "C2", "property": "a calculation that gave no result", "of": {"calculation": "magnetocrystalline anisotropy", "settings": {"functional": "r2SCAN", "self-consistent": false}}, "method": {"name": "magnetocrystalline anisotropy, for the crystal as relaxed in r²SCAN+U (U = 2.4 eV on Ni)", "program": "dft"}, "notes": ["The remaining notes are on the crystal's structure and ground state.", "r²SCAN+U can choose the wrong magnetic order, or give one to a crystal that really has none."], "caution": "The crystal's structure or ground state is in some doubt; see the notes after the results.", "structure": {"cell": {"a": 5.016, "b": 8.582, "c": 5, "beta": 109.9}, "sites": [["Li", "2a", 0, 0, 0], ["Li", "2a", 0, 0.3219, 0], ["Li", "2a", 0, 0.6642, 0], ["Li", "2b", 0, 0.1543, 0.5], ["Ni", "2b", 0, 0.8263, 0.5], ["Rh", "2b", 0, 0.489, 0.5], ["O", "4c", 0.2256, 0.6655, 0.7296], ["O", "4c", 0.2606, 0.4792, 0.2687], ["O", "4c", 0.2363, 0.8343, 0.2761]], "relaxed_in": "r²SCAN+U (U = 2.4 eV on Ni)", "starting_structure": "a calculated one from the Open Quantum Materials Database"}, "ground_state": {"method": "r²SCAN+U", "program": "dft", "energy_above_hull_meV_per_atom": 5, "magnetic_order": "ferromagnetic", "kind_of_order_is_decided_in_this_method": false}, "notes_on_the_results": {"notes": ["The anisotropy is not settled, since the spins' response to spin–orbit coupling could not be solved.", "The remaining notes are on the crystal's structure and ground state.", "The magnetic order is undecided, since the lowest states are too close to rank with confidence.", "The crystal comes out as a metal with its U, which suits insulators: a U favours moments, and an order of charges or orbitals that would open a gap can be missed.", "The ground state leaves out spin–orbit coupling, which is strong on Rh, and can change or remove the moments, and with them the order and any gap."]}, "run_times": {"this_calculation": ["r²SCAN single point with force-theorem magnetic anisotropy, stopped by an error (12 atoms, 448 k-points, spin-polarised): 79 s on 16 vCPUs (Intel Xeon)."]}}